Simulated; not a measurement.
{"formula": "AuGa2", "space_group": "Fm-3m", "property": "the elastic constants, and the bulk, shear and Young's moduli", "method": {"name": "small strains, starting from the crystal as relaxed in revPBE", "program": "our DFT code", "run_in": "revPBE", "as_run": ["Our DFT code strained the relaxed crystal, in revPBE."], "in_general": "The cell is strained slightly along each independent direction, its atoms are relaxed, and the elastic constants are read from the stresses, in the ground state's own method and magnetic order. The moduli are Hill's means for a dense polycrystal at 0 K. They say how a perfect crystal gives at first, and nothing of when it yields or breaks. Our DFT code, VASP or ABINIT gives the forces and stresses, and our own scripts fit the constants to them. Outside our DFT code they also relax the atoms, and they correct VASP's stress for its cutoff."}, "notes": ["Our DFT code strained the relaxed crystal, in revPBE."], "structure": {"cell": {"a": 6.26}, "sites": [["Au", "4a", 0, 0, 0], ["Ga", "8c", 0.25, 0.25, 0.25]], "relaxed_in": "revPBE", "starting_structure": "a measured one from the Crystallography Open Database"}, "values": {"bulk_modulus_in_GPa": 62, "shear_modulus_in_GPa": 17, "Young's_modulus_in_GPa": 46}, "notes_on_the_results": {"notes": ["Elastic constants in GPa (atoms relaxed under strains of about 2%): C₁₁ = 76.5, C₁₂ = 54.8, C₄₄ = 22.5.", "A polycrystal, by Hill's mean: bulk modulus 62.0 GPa, shear modulus 16.8 GPa, Young's modulus 46.1 GPa, Poisson's ratio 0.38."]}, "run_times": {"this_calculation": ["Our DFT code, revPBE relaxation in a fixed cell for the elastic constants, 2 runs (3 atoms, 17×17×17 k-mesh): 10 s (2 steps) and 18 s (3 steps) on 16 vCPUs."]}}